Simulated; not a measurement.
{"formula": "AgZn2WO6", "space_group": "P1", "property": "magnetic ground state among collinear orders", "method": {"name": "r²SCAN", "program": "dft", "known_error": "On insulators without a U in our tests, it told rightly whether a magnet has a net moment or is an antiferromagnet in 124 of 135, missed measured ordered moments by 0.4 μB on average, and gave an order to 9 of 22 that really have none. Its competing phases and elements may have used any of our builds. Put on one zero, their energies agreed within 0.13 meV per atom in nine of ten, but about one magnetic run in fifty ended in another state."}, "notes": ["The moments are spins alone, and a site's is that within a sphere whose radius is about 0.4 of its atom's shortest bond.", "A label such as O1 counts that element's sites, in the structure's order.", "The values with spin–orbit coupling rest on a further run, with no atom moved and the spins started along c. All the others leave it out."], "caution": "Some of these results are doubtful; see the notes after them.", "structure": {"cell": {"a": 5.056, "b": 5.479, "c": 5.577, "alpha": 115.8, "beta": 115.7, "gamma": 89.36}, "sites": [["Ag", "1a", 0, 0, 0], ["Zn", "1a", 0.1709, 0.6865, 0.4522], ["Zn", "1a", 0.783, 0.1769, 0.4634], ["W", "1a", 0.4874, 0.4973, 0.9928], ["O", "1a", 0.1687, 0.2158, 0.8346], ["O", "1a", 0.2528, 0.7138, 0.8367], ["O", "1a", 0.4952, 0.6955, 0.369], ["O", "1a", 0.5648, 0.3355, 0.6704], ["O", "1a", 0.8174, 0.3347, 0.2106], ["O", "1a", 0.8599, 0.8263, 0.2116]], "relaxed_in": "r²SCAN", "starting_structure": "a calculated one from the Materials Project"}, "values": {"magnetic_order": "antiferromagnetic", "kind_of_order_is_decided_in_this_method": true, "net_moment_μB_per_formula_unit": 0.0, "site_moments_μB": {"Ag": [0.43, -0.43], "O1": [0.06, -0.06], "O2": [0.08, -0.08], "O5": [0.15, -0.15], "O6": [0.13, -0.13]}, "with_spin_orbit": {"sizes_of_spin_moments_μB": {"Ag": 0.42}}, "without_it_on_the_same_k_points": {"sizes_of_spin_moments_μB": {"Ag": 0.43}}, "list_of_orders": [{"order": "the ground state's order (spins opposed in all of the Ag–Ag pairs at 5.06 Å, none at 5.48 Å and none at 5.58 Å)", "energy_meV_per_magnetic_atom": -1.4}, {"order": "spins opposed in none of the Ag–Ag pairs at 5.06 Å, all at 5.48 Å and none at 5.58 Å", "energy_meV_per_magnetic_atom": -1.3}, {"order": "spins opposed in none of the Ag–Ag pairs at 5.06 Å, all at 5.48 Å and all at 5.58 Å", "energy_meV_per_magnetic_atom": -1.1}, {"order": "spins opposed in none of the Ag–Ag pairs at 5.06 Å, none at 5.48 Å and all at 5.58 Å", "energy_meV_per_magnetic_atom": -0.4}, {"order": "parallel spins", "energy_meV_per_magnetic_atom": 0}]}, "ground_state": {"method": "r²SCAN", "program": "dft", "energy_above_hull_meV_per_atom": 92}, "notes_on_the_results": {"notes": ["By their coarse meshes of k-points, the list's energies can be several meV off.", "Spins are opposed in all of the Ag–Ag pairs at 5.06 Å and in none at 5.48 Å. The spins form alternating (100) layers, 4.4 Å apart.", "This is the lowest state found from nine collinear starts. The list's distances and energies, per Ag, are from rougher runs with fewer k-points, on the structure relaxed from parallel spins. With the full k-points, and relaxed only where that promised a gain, this state lies 1.4 meV per Ag below parallel spins. Relaxing this order promised next to no gain, so its structure is the one to which the parallel start relaxed. The list leaves out further states, from −0.3 up.", "Without a U, the gap in r²SCAN of a compound with moments on an open d shell can be several times too narrow."]}}